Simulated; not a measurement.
{"formula": "Cu3PSe3S", "space_group": "Cm", "property": "point defect", "of": {"defect": "As on Se's site", "site": ["Se", "2a", 0.1551, 0, 0.7593]}, "method": {"name": "HSE06 supercell at one k-point, with the atoms held where r²SCAN left them after a search in PBEsol, and corrected for its size", "program": "VASP 6.6.1, with our DFT code for the band gap and the permittivities, our DFT code for the step to the valence-band top, and pydefect 0.10.1 for the correction", "known_error": "Only two deep acceptors' levels were checked, which were 0.06 and 0.13 eV deeper than measured. Any check of this hybrid's levels against measurement, here or in the notes, used r²SCAN's step from the supercell's highest filled level to the valence-band top. None was repeated with the hybrid's own step, which is used here. That step is calculated in our DFT code, and is taken to be the same in VASP."}, "notes": ["Only the nearest neighbours are listed, so longer bonds may be left out.", "The remaining notes are on the crystal's structure and ground state.", "r²SCAN puts Cu's and Ag's filled d levels too high, so such a compound's gap is typically 0.6 to 1.1 eV too narrow, and can close."], "caution": "Some of these results are doubtful; see the notes after them.", "structure": {"cell": {"a": 7.631, "b": 7.695, "c": 6.525, "beta": 125.21}, "sites": [["Cu", "2a", 0, 0, 0], ["Cu", "4b", 0.0215, 0.2646, 0.5257], ["P", "2a", 0.5215, 0, 0.0083], ["Se", "2a", 0.1551, 0, 0.7593], ["Se", "4b", 0.1388, 0.2603, 0.2568], ["S", "2a", 0.6315, 0, 0.7748]], "relaxed_in": "r²SCAN", "starting_structure": "a calculated one from the Open Quantum Materials Database"}, "values": {"host_band_gap_eV": 1.13, "stable_charges": [0, -1], "transition_levels": [{"charges": "0/-1", "above_valence_band_eV": null, "below_conduction_band_eV": null}]}, "ground_state": {"method": "r²SCAN", "program": "our DFT code", "energy_above_hull_meV_per_atom": 11, "magnetic_order": "none"}, "notes_on_the_results": {"notes": ["Charges from +1 to −1 were calculated, in a supercell of 48 atoms whose images lie 10.1 Å apart. There, at one mean-value k-point, away from Γ, VASP relaxed nine defect structures with PBEsol, and then, with r²SCAN, the best at each charge that the defect held. A relaxation stops, often at its first step in the second functional, once it is predicted to gain under 4 meV more in the first or 8 meV in the second, and that gain is counted. One that runs out of steps may have up to 50 meV left. The size correction (after Kumagai and Oba) uses a static permittivity of 12.4 to 13.0 by axis, from our DFT code's perturbation theory with r²SCAN. That functional gives this crystal a direct gap of only 0.52 eV, so the permittivity is a rough one, from a coarse k-mesh that avoids the points of high symmetry. Of two sites it is on the one that is lowest at a charge of −1, by 0.00 eV in PBEsol. Its other charges were started only there, and on another site its levels may differ.", "VASP then ran HSE06 on two of the defect's structures and on the perfect cell, with the atoms held. Those are the states that were stable in r²SCAN or might become so, and the hybrid hasn't tested any other charge. The valence-band top is the perfect cell's highest level, moved by HSE06's own step from its k-point to the true top, and the gap of 1.1 eV is HSE06's by our DFT code. The step from the perfect cell's highest filled level to the valence-band top is 0.28 eV, by two HSE06 runs in our DFT code on r²SCAN's structures: the perfect supercell at its one k-point, and the crystal's own cell on a k-mesh. Having only one k-point shifts that level, usually downwards through the exact exchange, and counting the step from it cancels that error.", "A carrier is widely spread in the hybrid. In so small a cell its exchange with itself and the size correction then make its level too deep, so that isn't settled. In our tests such acceptors came out 0.15 to 0.35 eV deeper than measured.", "As the Fermi level rises through the gap, the defect's charge goes from 0 to −1. (0/−1) isn't settled, and came out 0.45 eV above the valence-band top and 0.68 eV below the conduction-band bottom. No positive state was found to be stable in the gap.", "Counting from the valence-band top, the study from r²SCAN's energies, in the same gap, has (0/−1) at 0.15 eV.", "At a charge of −1, it has 1 P at 2.25 Å and 3 Cu at 2.31 to 2.38 Å, where Se had 1 P at 2.28 Å and 3 Cu at 2.39 to 2.45 Å. At a charge of 0, with one unpaired electron and 48% of the atoms' spin on one As and two Cu, it has 1 P at 2.29 Å and 3 Cu at 2.31 to 2.39 Å, where Se had 1 P at 2.28 Å and 3 Cu at 2.39 to 2.45 Å.", "At a charge of 0 a carrier has a wide orbital, which in so small a cell gains up to 0.14 eV too much by exchange with itself, so it may be bound that much less.", "The remaining notes are on the crystal's structure and ground state.", "The crystal lies 11 meV per atom above another structure of this formula, one from our own calculations in space group Pmn2_1."]}, "run_times": {"this_property": ["Our DFT code, r²SCAN single point (8 atoms, 60 k-points): 7 s on 4 vCPUs (Intel Xeon 6975P-C).", "Our DFT code, HSE06 single point with band energies (8 atoms, 100 k-points, bands at 3 k-points): 86 s on 16 vCPUs (AMD EPYC).", "Our DFT code, r²SCAN single point with band energies (8 atoms, 128 k-points, bands at 4 k-points): 14 s on 4 vCPUs (AMD EPYC).", "Our DFT code, r²SCAN DFPT permittivity and Born charges with their ground state (8 atoms, 60 k-points): 2.8 min on 16 vCPUs (AMD EPYC).", "Our DFT code, r²SCAN DFPT Γ-point phonons with their ground state (8 atoms, 60 k-points): 11 min on 16 vCPUs (AMD EPYC).", "pydefect, finite-size charge corrections, 9 runs: 2 to 3 s each on 4 vCPUs (AMD EPYC), summing to 26 s.", "Our DFT code, HSE06 single point of the perfect supercell for the step to the valence-band top (48 atoms, 1 k-point): 31 s on 16 vCPUs (Intel Xeon).", "Our DFT code, HSE06 single point with band edges for the step to the valence-band top (8 atoms, 125 k-points): 55 s on 16 vCPUs (Intel Xeon).", "Its runs, timed or not, include those on the perfect crystal, and the semilocal search for the defect's structures."]}}